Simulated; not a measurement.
{"formula": "Co24Pt5", "space_group": "I-43m", "property": "electric field gradients and quadrupole couplings", "method": {"name": "r²SCAN", "program": "dft", "known_error": "These runs use the DFT code's usual PAW data, as the ground state did."}, "notes": ["The gradients are for atoms at rest. Vzz is the tensor's principal value of largest size. A coupling is the size of eQVzz/h, for the isotope's tabulated quadrupole moment Q (Stone, IAEA, INDC(NDS)-0833, 2021). A site's number counts its element's sites in the structure's order.", "Spin–orbit coupling is left out, which can move the gradients at and beside Pt. In our tests it moved some heavy elements' by next to nothing, and Bi's in Bi₂Se₃ by over half.", "The gradients are those of the magnetic state, whose order, uneven filling of the orbitals or slight distortion can give a site a gradient or an asymmetry that the structure's symmetry forbids. Where it makes a site's atoms differ, the largest is given. An NQR line leaves out the hyperfine field of that order, which would split it.", "The remaining notes are on the crystal's structure and ground state.", "r²SCAN puts the magnetic metals Cr, Fe and Co too low in energy beside many of their compounds, so one that has been made can seem unstable, most of all where that element is among its competing phases.", "r²SCAN can give a metal moments that are too large, or that the real one lacks, and can choose the wrong order."], "caution": "Some of these results are doubtful; see the notes after them.", "structure": {"cell": {"a": 8.771}, "sites": [["Co", "24g", 0.0913, 0.0913, 0.2823], ["Co", "24g", 0.1422, 0.1422, 0.5293], ["Pt", "2a", 0, 0, 0], ["Pt", "8c", 0.3143, 0.3143, 0.3143]], "relaxed_in": "r²SCAN", "starting_structure": "a calculated one from the Alexandria database"}, "values": {"sites": {"Co1": {"Vzz_1e21_V_per_m2": -2.75, "asymmetry": 0.41, "isotope": "59Co", "quadrupole_coupling_size_MHz": 27.9, "highest_NQR_line_MHz": 5.87}, "Co2": {"Vzz_1e21_V_per_m2": 3.32, "asymmetry": 0.93, "isotope": "59Co", "quadrupole_coupling_size_MHz": 33.8, "highest_NQR_line_MHz": 6.56}, "Pt1": {"Vzz_1e21_V_per_m2": 0.0}, "Pt2": {"Vzz_1e21_V_per_m2": -2.89, "asymmetry": 0.0, "Vzz_axis": "along ⟨111⟩ (towards a neighbouring Pt)"}}}, "ground_state": {"method": "r²SCAN", "program": "dft", "energy_above_hull_meV_per_atom": 43, "magnetic_order": "ferromagnetic"}, "notes_on_the_results": {"notes": ["By Löwdin's projections in the DFT code, Pt2's d orbitals hold 9.08 electrons, and dxy + dx²−y² − (dxz + dyz)/2 − dz² is −0.01, with z along the axis of Vzz. These counts move charge from anions to cations, so they compare only between sites with like neighbours, and to about 0.03 electron. A positive imbalance makes Vzz more positive, but uneven p orbitals, which aren't counted, often outweigh it.", "The gradient at Pt2 is what is left of large parts that cancel.", "At Co1 and Co2, a coarser mesh of k-points may change the gradient by up to a quarter, or by 0.04 × 10²¹ V/m² where it is small.", "We haven't compared a gradient at Pt2 with measurement, so the known error doesn't cover it.", "Where the asymmetry is near 1, Vzz's sign and axis say little."]}, "run_times": {"this_property": ["r²SCAN single point with electric field gradients (29 atoms, 7×7×7 k-mesh, spin-polarised): 5.2 min on 4 vCPUs (Intel Xeon).", "r²SCAN single point with electric field gradients on a coarser k-mesh as a check (29 atoms, 6×6×6 k-mesh, spin-polarised): 9.3 min on 4 vCPUs (Intel Xeon).", "r²SCAN single point (29 atoms, 7×7×7 k-mesh, spin-polarised): 4.2 min on 16 vCPUs (Intel Xeon).", "Together these used 2.1 vCPU-hours."]}}